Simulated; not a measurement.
{"formula": "Sc3Ru2PdSn3", "space_group": "P-62m", "property": "Mössbauer parameters", "of": {"nucleus": "99Ru"}, "method": {"name": "r²SCAN", "program": "dft", "known_error": "In our tests its isomer shifts missed 11 measured ones by 0.06 mm/s on average, of a range of 1.9."}, "notes": ["The parameters are for atoms at rest. Velocities are for the γ ray of 89.4 keV. The coupling is eQVzz, for the excited level's tabulated quadrupole moment Q of +231 mb (Stone, IAEA, INDC(NDS)-0833, 2021).", "The isomer shift is against Ru metal, from the density at the nucleus by a straight line that is fitted to the measured shifts of 11 sites. Four of those are complex ions, which we calculated in salts of our own choice. We haven't compared this nucleus's calculated couplings with measured ones.", "Spin–orbit coupling is left out, which can move the gradients at and beside Sn. In our tests it moved some heavy elements' by next to nothing, and Bi's in Bi₂Se₃ by over half."], "structure": {"cell": {"a": 7.574, "c": 3.41}, "sites": [["Sc", "3f", 0.3928, 0, 0], ["Ru", "2d", "1/3", "2/3", 0.5], ["Pd", "1a", 0, 0, 0], ["Sn", "3g", 0.7178, 0, 0.5]], "relaxed_in": "r²SCAN", "starting_structure": "a calculated one from the Alexandria database"}, "values": {"sites": {"Ru": {"isomer_shift_mm_per_s": -0.31, "quadrupole_coupling_mm_per_s": 0.83, "Vzz_1e21_V_per_m2": 10.7, "asymmetry": 0, "Vzz_axis": "along c"}}}, "ground_state": {"method": "r²SCAN", "program": "dft", "energy_above_hull_meV_per_atom": 75, "magnetic_order": "none"}, "notes_on_the_results": {"notes": ["By Löwdin's projections, Ru's d orbitals hold 7.60 electrons, and dxy + dx²−y² − (dxz + dyz)/2 − dz² is +0.04, with z along the axis of Vzz. These counts move charge from anions to cations, so they compare only between sites with like neighbours, and to about 0.03 electron. A positive imbalance makes Vzz more positive, but uneven p orbitals, which aren't counted, often outweigh it."]}, "run_times": {"this_property": ["r²SCAN single point with electric field gradients (9 atoms, 2,904 k-points): 20 s on 16 vCPUs (AMD EPYC).", "r²SCAN single point with electric field gradients (9 atoms, 1,539 k-points): 43 s on 4 vCPUs (AMD EPYC).", "r²SCAN single point (9 atoms, 735 k-points): 34 s on 4 vCPUs (AMD EPYC).", "Together these used 10 vCPU-minutes."]}}